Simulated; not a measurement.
{"material": "A free film of tetragonal (P4₂/nmc) Hf0.5Zr0.5O2 with (101) faces, 6 layers of cations thick, at its crystal's own lattice, bare, doped with 1 × (2 In for Hf and 1 O vacancy) in the cell", "series": ["A free film of tetragonal (P4₂/nmc) Hf0.5Zr0.5O2 with (101) faces, 6 layers of cations thick, at its crystal's own lattice, bare, doped with 1 × (a dopant's neutral group) in the cell. What changes is the dopant.", "A free film of a compound in the phase tetragonal (P4₂/nmc) with (101) faces, 6 layers of cations thick, at its crystal's own lattice, bare, doped with 1 × (2 In for the host's cation and 1 O vacancy) in the cell. What changes is the compound.", "A free film of Hf0.5Zr0.5O2, 6 layers of cations thick, with 4 in each, at its crystal's own lattice, doped with 1 × (2 In for Hf and 1 O vacancy) in the cell. What changes is the phase and its face."], "method": "Plane-wave PAW DFT in VASP 6.6.1, with static nuclei and a 600 eV cutoff, on a neutral periodic film of Zr12Hf10In2O47 with 14 Å of vacuum and a dipole correction. It was cut from the crystal's r²SCAN+rVV10 structure (indexed on a cell of 3.580, 3.580 and 5.181 Å at 90.0°, 90.0° and 90.0°), with a face of 7.159 × 7.243 Å at 60.4°. Hf and Zr fill alternate planes, which cross the film. Energies are on a 1×2 k-mesh that is shifted off Γ. Levels are on a 2×2 one with Γ, which can miss a band's edge, and so are HSE06's energies, as differences from r²SCAN+rVV10's. One-shot HSE06 is HSE06's energy and levels on r²SCAN+rVV10's orbitals, without self-consistency. There is no vibrational energy, substrate or electrode. The cell has 24 cation sites, 4 in each layer, so the dopants aren't dilute. At each depth the learned potential PET-MAD, with an electrostatic term of ours, searched their sites and surroundings, from the undoped film's r²SCAN+rVV10 structure. The dopants stay in the named layers of cations, or for an anion beside them, and anything that only balances their charge may lie about a layer further. The middle is only 2 layers under a face's, so it isn't the bulk. It is both central layers, which dopants may share, so the sign of the vacuum's step there can depend on which the search took. A dopant may also take a Zr's place, and that Zr then takes a nearby Hf's in its layer. r²SCAN+rVV10 relaxed the lowest few, with every atom free and steps from PET-MAD, and the other functionals' values are single points on the lowest that keeps the phase, or failing that the lowest. For the solution energy the undoped film takes up 2 cations of bixbyite In2O3 and gives off 2 cations of monoclinic HfO2. By our own mark, a doped film keeps its phase if the bonds of the half of its cations that lie furthest from the dopants are, as vectors, within 0.16 Å of the undoped film's on average.", "known_errors": ["r²SCAN+rVV10's segregation energies, against 4 estimated from annealed surfaces (Y in ZrO2 and Al2O3, Ca in MgO and Mg in Al2O3): 143% off on average (our mark is 50%), and 3 are too large in size; 4 of 4 have the right sign. This missed our marks. Their trends across dopants, and the solution energies, are unchecked.", "The crystals' ionisation energies in HSE06, one-shot or self-consistent, against 9 from photoemission on oxides and GaN: 7% off on average (our mark is 10%), and 3 are too large in size; the changes between them are 71% off (mark 50%), and 24 of 27 go the right way. This missed our marks.", "A search with twice the effort, from another seed, found a lower form, by over 0.05 eV a cell, in 3 of 35 of the dopants' depths that keep their phase. The largest gain was 1.05 eV a cell, or 70% of their mean solution energy.", "In PBEsol, Quantum ESPRESSO's energies for each area differ from VASP's by 1.1% on average, in 82 of our bare films.", "On average over the 306 of our bare Hf0.5Zr0.5O2 films that had both, one-shot HSE06 differs from self-consistent HSE06 by 0.2% in the energy for each area, +0.05 eV (+0.6%) in the ionisation energy and +0.13 eV (+2.4%) in the gap.", "A dopant's own empty level may be further off. One-shot gaps are wider than self-consistent ones by 10% in TiO2, 32% in CeO2, and within 5% of them in our other compounds that had both.", "A doped film often has several nearly tied forms, and which is lowest can change the vacuum's step by 1 eV, or as much as its whole size."], "doubts": ["Some of these results are doubtful; see the notes after them."], "thickness_at_the_crystal's_density_nm": 1.77, "segregation_energy_eV_per_In": {"about": "The film's energy with the dopants there, over that with them in its middle.", "in the top layer": {"r²SCAN+rVV10": -0.852, "r²SCAN": -0.883, "PBEsol": -0.852, "LDA": -0.8, "one-shot HSE06": -0.988, "methods_agree_on_the_sign": "yes"}, "in the second layer": {"r²SCAN+rVV10": -0.442, "r²SCAN": -0.435, "PBEsol": -0.417, "LDA": -0.442, "one-shot HSE06": -0.441, "methods_agree_on_the_sign": "yes"}}, "about_the_edges": "Against the vacuum beside each face. The film's own edges are its last filled and first empty levels, wherever in the film they lie.", "the_undoped_film's_own_edges_eV": {"r²SCAN+rVV10": {"top": {"ionisation_energy": 7.13, "electron_affinity": 2.75}, "bottom": {"ionisation_energy": 7.14, "electron_affinity": 2.77}, "gap": 4.37}, "one-shot HSE06": {"top": {"ionisation_energy": 7.87, "electron_affinity": 2.24}, "bottom": {"ionisation_energy": 7.89, "electron_affinity": 2.26}, "gap": 5.63}}, "about_the_sites": "Coordinations are Hoppe's effective ones, with their weighted bond lengths, and charges are Bader's. A vacancy's place is the undoped film's O site that is left over when the others are paired with the doped film's anions. Those often move so that two or more sites share the vacancy, and another of them, a few Å away, could then as well have been given.", "with_the_dopants": {"in the top layer": {"search": "PET-MAD relaxed 881 starts, of which 295 left the phase, and r²SCAN+rVV10 relaxed 6. Of PET-MAD's starts, 9 came from the forms that like dopants or hosts take. The others ended +0.01 (out of the phase), +0.01 (out of the phase), +0.01 (out of the phase), +0.01 (out of the phase) and +0.33 (out of the phase) eV from this one.", "r²SCAN+rVV10_change_in_the_bonds_far_from_them_A": 0.48, "that_change_in_each_layer_from_the_top_A": [0.56, 0.5, 0.48, 0.48, 0.48, 0.47], "solution_energy_eV_per_In": {"r²SCAN+rVV10": -0.273, "r²SCAN": -0.355, "PBEsol": -0.277, "LDA": -0.136, "one-shot HSE06": -0.471, "methods_agree_on_the_sign": "yes"}, "change_from_the_undoped_film_in_the_top's_vacuum_over_the_bottom's_eV": {"r²SCAN+rVV10": 1.86, "r²SCAN": 1.86, "PBEsol": 1.68, "LDA": 1.68}, "the_film's_own_edges_eV": {"r²SCAN+rVV10": {"top": {"ionisation_energy": 7.06, "electron_affinity": 4.31}, "bottom": {"ionisation_energy": 5.22, "electron_affinity": 2.47}, "gap": 2.76}, "one-shot HSE06": {"top": {"ionisation_energy": 7.82, "electron_affinity": 3.85}, "bottom": {"ionisation_energy": 5.98, "electron_affinity": 2.01}, "gap": 3.97}}, "r²SCAN+rVV10_sites": [{"what": "In", "depth_under_the_top_layer_A": -0.19, "coordination": 4.7, "bond_A": 2.153, "bader_charge_e": 1.94}, {"what": "In", "depth_under_the_top_layer_A": -0.13, "distances_to_those_before_A": [3.49], "coordination": 4.8, "bond_A": 2.17, "bader_charge_e": 1.94}, {"what": "O vacancy", "depth_under_the_top_layer_A": 0.8, "distances_to_those_before_A": [2.41, 2.48]}]}, "in the second layer": {"search": "PET-MAD relaxed 816 starts, of which 236 left the phase, and r²SCAN+rVV10 relaxed 4. Of PET-MAD's starts, 10 came from the forms that like dopants or hosts take. The others ended -0.45 (out of the phase), +0.00 and +0.00 eV from this one.", "r²SCAN+rVV10_change_in_the_bonds_far_from_them_A": 0.01, "that_change_in_each_layer_from_the_top_A": [0.51, 0.32, 0.1, 0.02, 0.01, 0.01], "solution_energy_eV_per_In": {"r²SCAN+rVV10": 0.137, "r²SCAN": 0.093, "PBEsol": 0.159, "LDA": 0.222, "one-shot HSE06": 0.075, "methods_agree_on_the_sign": "yes"}, "change_from_the_undoped_film_in_the_top's_vacuum_over_the_bottom's_eV": {"r²SCAN+rVV10": -0.96, "r²SCAN": -0.96, "PBEsol": -0.88, "LDA": -0.89}, "the_film's_own_edges_eV": {"r²SCAN+rVV10": {"top": {"ionisation_energy": 6.16, "electron_affinity": 2.3}, "bottom": {"ionisation_energy": 7.15, "electron_affinity": 3.28}, "gap": 3.87}, "one-shot HSE06": {"top": {"ionisation_energy": 6.91, "electron_affinity": 1.95}, "bottom": {"ionisation_energy": 7.89, "electron_affinity": 2.93}, "gap": 4.96}}, "r²SCAN+rVV10_sites": [{"what": "In", "depth_under_the_top_layer_A": 2.88, "coordination": 6.1, "bond_A": 2.212, "bader_charge_e": 2.01}, {"what": "In", "depth_under_the_top_layer_A": 2.9, "distances_to_those_before_A": [3.61], "coordination": 6.6, "bond_A": 2.22, "bader_charge_e": 2.02}, {"what": "O vacancy", "depth_under_the_top_layer_A": 0.71, "distances_to_those_before_A": [4.08, 4.18]}]}, "in the middle": {"search": "PET-MAD relaxed 625 starts, of which 571 left the phase, and r²SCAN+rVV10 relaxed 2. Of PET-MAD's starts, 11 came from the forms that like dopants or hosts take. The others ended -0.65 (out of the phase) eV from this one.", "r²SCAN+rVV10_change_in_the_bonds_far_from_them_A": 0.13, "that_change_in_each_layer_from_the_top_A": [0.36, 0.52, 0.36, 0.1, 0.02, 0.01], "solution_energy_eV_per_In": {"r²SCAN+rVV10": 0.579, "r²SCAN": 0.528, "PBEsol": 0.576, "LDA": 0.664, "one-shot HSE06": 0.517, "methods_agree_on_the_sign": "yes"}, "change_from_the_undoped_film_in_the_top's_vacuum_over_the_bottom's_eV": {"r²SCAN+rVV10": -0.33, "r²SCAN": -0.33, "PBEsol": -0.29, "LDA": -0.3}, "the_film's_own_edges_eV": {"r²SCAN+rVV10": {"top": {"ionisation_energy": 6.8, "electron_affinity": 2.86}, "bottom": {"ionisation_energy": 7.15, "electron_affinity": 3.21}, "gap": 3.93}, "one-shot HSE06": {"top": {"ionisation_energy": 7.54, "electron_affinity": 2.51}, "bottom": {"ionisation_energy": 7.89, "electron_affinity": 2.85}, "gap": 5.04}}, "r²SCAN+rVV10_sites": [{"what": "In", "depth_under_the_top_layer_A": 5.83, "coordination": 6.1, "bond_A": 2.214, "bader_charge_e": 2.01}, {"what": "In", "depth_under_the_top_layer_A": 5.79, "distances_to_those_before_A": [3.61], "coordination": 6.2, "bond_A": 2.218, "bader_charge_e": 2.01}, {"what": "O vacancy", "depth_under_the_top_layer_A": 3.54, "distances_to_those_before_A": [4.15, 4.2]}]}}, "r²SCAN+rVV10_structure_with_the_dopants_in_the_top_layer": {"cell_A": [[7.159, 0.0, 0.0], [3.58, 6.297, 0.0], [0.0, 0.0, 30.7]], "fractional_positions": {"O": "0.5849 0.2848 0.7725; 0.1803 0.1533 0.7701; 0.1166 0.7526 0.7676; 0.6086 0.7834 0.7632; 0.7860 0.9649 0.7202; 0.8015 0.4288 0.7177; 0.2406 0.4084 0.7136; 0.3465 0.6934 0.6840; 0.4713 0.0222 0.6764; 0.9087 0.6516 0.6691; 0.9820 0.0910 0.6667; 0.5890 0.3117 0.6472; 0.1326 0.2971 0.6267; 0.1054 0.7671 0.6156; 0.5947 0.6906 0.6142; 0.6728 0.0063 0.5869; 0.8407 0.3110 0.5781; 0.3259 0.4139 0.5728; 0.2633 0.9599 0.5716; 0.9357 0.6246 0.5482; 0.4834 0.6024 0.5288; 0.4490 0.0874 0.5185; 0.9323 0.0032 0.5165; 0.0207 0.3174 0.4902; 0.1888 0.6240 0.4805; 0.6698 0.7294 0.4760; 0.6091 0.2753 0.4746; 0.2807 0.9375 0.4516; 0.8288 0.9160 0.4322; 0.7932 0.4035 0.4213; 0.2773 0.3170 0.4193; 0.3659 0.6318 0.3928; 0.5330 0.9386 0.3840; 0.0147 0.0461 0.3793; 0.9547 0.5881 0.3776; 0.6264 0.2516 0.3550; 0.1742 0.2308 0.3345; 0.1341 0.7211 0.3244; 0.6204 0.6347 0.3222; 0.7149 0.9370 0.2971; 0.8753 0.2617 0.2861; 0.3539 0.3687 0.2844; 0.2937 0.9064 0.2822; 0.9691 0.5547 0.2475; 0.4970 0.5581 0.2346; 0.4741 0.0423 0.2301; 0.9511 0.9524 0.2275", "In": "0.9279 0.1189 0.7522; 0.4484 0.6041 0.7500", "Zr": "0.4491 0.1150 0.7442; 0.9261 0.6453 0.7374; 0.7812 0.9726 0.6507; 0.2906 0.9327 0.6420; 0.1293 0.2850 0.5554; 0.6342 0.2517 0.5458; 0.4783 0.5975 0.4577; 0.9799 0.5632 0.4492; 0.8227 0.9116 0.3613; 0.3244 0.8793 0.3529; 0.1774 0.2283 0.2660; 0.6784 0.1756 0.2555", "Hf": "0.2664 0.4804 0.6507; 0.8121 0.4208 0.6500; 0.6122 0.7905 0.5526; 0.1570 0.7378 0.5492; 0.9564 0.1065 0.4555; 0.5014 0.0541 0.4527; 0.3017 0.4227 0.3582; 0.8443 0.3692 0.3549; 0.6306 0.7357 0.2604; 0.1822 0.6954 0.2589"}}, "notes_on_the_results": {"doubts": ["No film that was relaxed with the dopants in the top layer keeps its phase: the bonds far from them change by 0.48 Å. So the values there, and the segregation energies that count from them, include that rearrangement of the film, and depend on the search.", "The film with the dopants in the second layer is only metastable. Another, in which the bonds far from them change by 0.48 Å, lies 0.45 eV a cell lower in r²SCAN+rVV10. No barrier towards the lower film was calculated, so this one may only rest on a shoulder on the way there.", "The film with the dopants in the middle is only metastable. Another, in which the bonds far from them change by 0.46 Å, lies 0.65 eV a cell lower in r²SCAN+rVV10. No barrier towards the lower film was calculated, so this one may only rest on a shoulder on the way there.", "With the dopants in the middle, the bonds of a face's layer change by 0.36 Å, though the film passes our mark, so the values that count from it include that rearrangement.", "The undoped film may have such a lower form too, whether or not its own record has found one, so this doesn't show that the dopants cause it."]}, "run_times": ["a crystal's r²SCAN+rVV10 relaxation in VASP, with steps from PET-MAD, 2 runs (12 atoms): 246 to 473 s each on 16 vCPUs (AMD EPYC).", "a search of the faces with the learned potential PET-MAD, 2 runs (72 atoms): 333 to 535 s each on 16 vCPUs (AMD EPYC).", "a film's r²SCAN+rVV10 relaxation in VASP, with steps from PET-MAD, 37 runs (71 to 72 atoms): 818 to 6,711 s each on 16 vCPUs (AMD EPYC, Intel Xeon).", "a search of the dopants' sites with the learned potential PET-MAD, 12 runs (71 atoms): 360 to 775 s each on 32 vCPUs (AMD EPYC, Intel Xeon).", "a search of the dopants' sites with the learned potential PET-MAD, 6 runs (71 atoms): 46 to 183 s each on 8 vCPUs (AMD EPYC, Intel Xeon).", "a film's single points in VASP, in r²SCAN+rVV10, r²SCAN, PBEsol and the LDA, with Bader's charges by critic2, 4 runs (71 to 72 atoms): 1,402 to 2,074 s each on 16 vCPUs (AMD EPYC).", "a film's one-shot HSE06 single point in VASP, after one in r²SCAN+rVV10, 4 runs (71 to 72 atoms): 1,309 to 1,713 s each on 32 vCPUs (AMD EPYC, Intel Xeon).", "a crystal's single points in VASP, in r²SCAN+rVV10, r²SCAN, PBEsol and the LDA, with Bader's charges by critic2 (12 atoms): 261 s on 8 vCPUs (AMD EPYC).", "a crystal's one-shot HSE06 single point in VASP, after one in r²SCAN+rVV10, 2 runs (12 atoms): 135 to 313 s each on 8 vCPUs (AMD EPYC).", "a crystal's r²SCAN+rVV10 relaxation in VASP, with steps from PET-MAD (40 atoms): 2,114 s on 32 vCPUs (Intel Xeon).", "a crystal's single points in VASP, in r²SCAN+rVV10, r²SCAN, PBEsol and the LDA, with Bader's charges by critic2 (40 atoms): 1,266 s on 32 vCPUs (AMD EPYC).", "a crystal's one-shot HSE06 single point in VASP, after one in r²SCAN+rVV10 (40 atoms): 1,296 s on 16 vCPUs (AMD EPYC).", "a crystal's single points in VASP, in r²SCAN+rVV10, r²SCAN, PBEsol and the LDA, with Bader's charges by critic2 (12 atoms): 176 s on 16 vCPUs (AMD EPYC)."]}